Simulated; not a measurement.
{"formula": "CaCo2Ga2B", "space_group": "P4/mmm", "property": "magnetocrystalline anisotropy and orbital moments", "method": {"name": "r²SCAN with spin–orbit coupling, in the projected form, by second variation, summed by tetrahedra, without the spins' canting", "program": "dft", "known_error": "On 20 ferromagnetic metals in our tests, given their measured structures and orders, it had the measured easy direction for 16 and the anisotropy constant within a factor of two for 10, but another order can reverse its sign. r²SCAN has no unique form for spins that can tilt. On 60 random magnets with small cells, in the DFT code but with smearing, older PAW data and coarser k-meshes, the spin–orbit part in its multicollinear form, which we trust less, differed from the projected form's by a median of 21%, and had the other sign for 6."}, "notes": ["In the calculated order, spins are parallel out to 3.92 Å, and opposed in 1/3 of the Co–Co pairs at 5.54 Å and in half at 6.19 Å. The real crystal's pattern can be another.", "The anisotropy is for 0 K, and includes the dipolar energy. We haven't tested the orbital moments against measurements.", "The remaining notes are on the crystal's structure and ground state.", "r²SCAN puts the magnetic metals Cr, Fe and Co too low in energy beside many of their compounds, so one that has been made can seem unstable, most of all where that element is among its competing phases.", "r²SCAN can give a metal moments that are too large, or that the real one lacks, and can choose the wrong order."], "structure": {"cell": {"a": 3.917, "c": 5.527}, "sites": [["Ca", "1a", 0, 0, 0], ["Co", "2e", 0, 0.5, 0.5], ["Ga", "2h", 0.5, 0.5, 0.2374], ["B", "1b", 0, 0, 0.5]], "relaxed_in": "r²SCAN", "starting_structure": "a calculated one from the Alexandria database"}, "values": {"anisotropy_constant_MJ_per_m3": 0.25, "anisotropy_energy_meV_per_magnetic_atom": 0.066, "easy_axis": "c", "direction_is_clear_of_the_k_point_error": true, "orbital_moments_μB": {"spins along c": {"Co": 0.016, "B": -0.004}, "spins along a": {"Co": 0.022, "B": 0.001}}}, "ground_state": {"method": "r²SCAN", "program": "dft", "energy_above_hull_meV_per_atom": 57, "magnetic_order": "antiferromagnetic"}, "notes_on_the_results": {"notes": ["Spin–orbit coupling is added to the collinear state by second variation. In r²SCAN the spin moments within atomic spheres are Co ±0.66, B ±0.04 μB.", "The easy axis is c. Spins at right angles to it, along a, cost 0.066 meV per magnetic atom more, so K = 0.250 MJ/m³, to within about 0.006 from the k-points and how they are summed.", "In meV per magnetic atom, the energy along a less that along c is made of +0.071 from spin–orbit coupling in second variation with smearing, +0.001 from removing the smearing and −0.006 from the dipolar fields between the atoms (without a sample's shape). Half the change in each element's spin–orbit energy is Ca −0.001, Co +0.046, Ga +0.023, B +0.000. That splits what two elements cause together equally between them, and would add up to the first part if second order were exact.", "Orbital moments are means over a site's atoms, projected on orthogonalised (Löwdin) atomic orbitals, in second variation, and positive where parallel to the atom's spin.", "The dipolar part is summed over the spin density of the run without spin–orbit coupling. It leaves out each atom's field on itself, taking an atom to be all the points that lie nearest to it. With touching spheres as the atoms, it would be −0.005 meV per magnetic atom, in place of −0.006.", "In its projected form, r²SCAN sees the spin density only along the direction that is being tested, so a tilt of the spins away from that direction has no exchange field. Symmetry lets the spins cant when they lie along some of these directions. The projected form leaves out the energy of that canting, which can exceed the whole anisotropy, and reverse its sign.", "The finest k-mesh has 2,304 points. The directions' energies are summed on it by tetrahedra, which have no smearing but converge more slowly with the k-mesh. The density, the spin and orbital moments and the elements' shares have a Gaussian smearing of 0.1 eV. The PAW data and the cutoff, of 561 eV, are the defaults of the DFT code."]}, "run_times": {"this_property": ["r²SCAN single point (12 atoms, 288 k-points, spin-polarised): 25 s on 4 vCPUs (Intel Xeon).", "NumPy and SciPy, dipolar sum over the spin density: 6 s on 4 vCPUs (Intel Xeon).", "r²SCAN single point with force-theorem magnetic anisotropy, continued from the converged state (12 atoms, 288 k-points, 2,304-point k-mesh for the non-self-consistent bands, spin-polarised): 4.2 min on 4 vCPUs (Intel Xeon).", "Together these used 19 vCPU-minutes."]}}